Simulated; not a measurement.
{"formula": "MgVCu4Al2", "space_group": "P4/mmm", "property": "plasma frequency and Fermi velocity", "method": {"name": "r²SCAN", "program": "The DFT code and BoltzTraP2 26.3.1", "known_error": "In our tests on 28 metals, its plasma frequencies missed the measured ones by 13% in the median and were mostly too high, most of all in the magnets Fe and FeSn, at 1.7 and 2.6 times the measured."}, "notes": ["BoltzTraP2 interpolated the bands from 430 irreducible k-points. The sums over the Fermi surface are at 300 K, without spin–orbit coupling, averaged over magnetic domains. The plasma frequency is Drude's, unscreened. All electrons are taken to have one mean free path λ, which isn't calculated. Correlations that make electrons heavier are left out.", "These are the figures of the magnetic order that is given, and can change much with that order.", "The remaining notes are on the crystal's structure and ground state.", "r²SCAN can give a metal moments that are too large, or that the real one lacks, and can choose the wrong order."], "values": {"plasma_frequency_eV": 3.02, "rms_fermi_velocity_1e5_m_per_s": 3.97, "resistivity_times_mean_free_path_1e-16_ohm_m2": 23.4}, "structure": {"cell": {"a": 4.176, "c": 6.125}, "sites": [["Mg", "1a", 0, 0, 0], ["V", "1d", 0.5, 0.5, 0.5], ["Cu", "4i", 0, 0.5, 0.2561], ["Al", "1b", 0, 0, 0.5], ["Al", "1c", 0.5, 0.5, 0]], "relaxed_in": "r²SCAN", "starting_structure": "a calculated one from the Open Quantum Materials Database"}, "ground_state": {"method": "r²SCAN", "program": "dft", "energy_above_hull_meV_per_atom": 85, "magnetic_order": "antiferromagnetic"}, "notes_on_the_results": {"notes": ["On their own k-mesh, these sums have 0.30 states per eV and atom at the Fermi level.", "The resistivity times λ is 23.1 × 10⁻¹⁶ Ω m² in the ab plane and 23.9 along c, with a harmonic mean of 23.4."]}, "run_times": {"this_property": ["r²SCAN single point with band energies, 6 runs (16 atoms, 400 k-points, spin-polarised): from 32 s (bands at 69 k-points) to 51 s (bands at 177 k-points) on 16 vCPUs (AMD EPYC), summing to 4.2 min.", "BoltzTraP2, band interpolation and Boltzmann transport, 3 runs (16 atoms): from 6 s (14 bands, 69 irreducible k-points) to 8 s (16 bands, 177 irreducible k-points) on 4 vCPUs (AMD EPYC), summing to 20 s.", "Together these used 69 vCPU-minutes."]}}